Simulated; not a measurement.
{"formula": "Al3Ge", "space_group": "Pm-3m", "property": "orbital make-up of the electronic states", "method": {"name": "r²SCAN, with Löwdin's projections of the states", "program": "our DFT code", "known_error": "In our tests on 61 crystals, our DFT code and VASP agreed within 0.05 eV on a centre and 1 point on a share nine times in ten, but another choice of orbitals often changes a share by 10 to 60% of itself, and typically moves a centre by 0.1 eV, or by 0.3 for an early metal's d and 0.7 for a metal's p."}, "notes": ["Our DFT code projects the states on free atoms' orbitals, made orthogonal by Löwdin's method, and our own script averages over energy, so counts and shares are approximate.", "A shell's centre is the mean energy of the middle 80% of its filled states, over all its element's atoms, and its marks are the means around their 10% and 90% points. Its count includes its share of the bonds, so a formally empty shell has one too.", "Energies are from the Fermi level, and states are counted down to −17 eV. A shell may have gaps between its marks, so its centre is a mean and needn't be a level. Weight in a distant band can pull a mark far out, and the centre too.", "Densities of states are of both spins, and are converged to about 5%, except beside narrow peaks and in dips. Those at the Fermi level are averaged over about 0.1 eV, so beside a steep edge they take in its tail.", "The rest of the states lies in shells that aren't named, such as most elements' outer s, or in no orbital, as between the atoms."], "structure": {"cell": {"a": 4.044}, "sites": [["Al", "3c", 0, 0.5, 0.5], ["Ge", "1a", 0, 0, 0]], "relaxed_in": "r²SCAN", "starting_structure": "a calculated one from the Alexandria database"}, "values": {"filled_shells": {"Al 3p": {"electrons_per_atom": 1.9, "centre_eV": -4.94, "lower_mark_eV": -10.6, "upper_mark_eV": -0.8}, "Ge 4s": {"electrons_per_atom": 1.5, "centre_eV": -7.84, "lower_mark_eV": -11.8, "upper_mark_eV": -1.5}, "Ge 4p": {"electrons_per_atom": 2.7, "centre_eV": -4.42, "lower_mark_eV": -8.2, "upper_mark_eV": -1.2}}, "states_at_the_fermi_level_per_eV_per_atom": 0.36, "mean_states_per_eV_per_atom_in_ranges_from_the_fermi_level": {"−1.5 to 0 eV": 0.36, "−0.3 to 0 eV": 0.36, "0 to 0.3 eV": 0.38, "0 to 1.5 eV": 0.41}, "shares_at_the_fermi_level_percent": {"Al 3p": 49, "Ge 4p": 15, "Ge 4s": 7, "the rest": 30}, "states_at_the_fermi_level_per_eV_per_atom_of_its_element": {"Al 3p": 0.23, "Ge 4s": 0.099, "Ge 4p": 0.21}}, "ground_state": {"method": "r²SCAN", "program": "our DFT code", "energy_above_hull_meV_per_atom": 170, "magnetic_order": "none"}, "notes_on_the_results": {"notes": ["Within 1.5 eV of the Fermi level the density of states, per eV and atom and averaged over about 0.1 eV, is highest (0.47) at +0.45 eV. Within 1.5 eV of the Fermi level it is lowest (0.28) at −1.40 eV.", "The remaining notes are on the crystal's structure and ground state.", "Another structure of this formula, one from the Materials Project in space group I4/mmm, lies 5 meV per atom below the crystal."]}, "run_times": {"this_property": ["Our DFT code, r²SCAN single point with density of states (4 atoms, 9×9×9 k-mesh, 16×16×16 k-mesh for the density of states): 8 s on 4 vCPUs (AMD EPYC)."]}}